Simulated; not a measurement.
{"property": "formation energy and charge levels of a defect in a 2D semiconductor or insulator", "host": "monolayer WSe₂ (2H)", "formula": "WSe2", "defect": "Hg on a site of W", "symbol": "Hg_W", "series": ["Atoms on a site of W, in monolayer WSe₂, with what is put in changing", "Monolayers with Hg on the site of a cation, with the host changing"], "method": "Plane-wave PAW DFT in our DFT code, on a free-standing monolayer that repeats only in its plane, with no symmetry and no vibrations. r²SCAN+rVV10 made 86 rough relaxations in a cell of 48 sites at one k-point, from different sites, remade bonds, random moves and net spins, and from the lowest neutral shapes among 120 relaxations in a learned potential. The search had no starts from the learned potential PET-MAD. In 3,051 other cases its starts gave a neutral form over 0.1 eV (4% of a typical gap) below the other first starts' in 1.0%, and such a form of another defect in 2.4%. That test covered only neutral states. r²SCAN+rVV10 relaxed the lowest few at each charge in the main cell of 108 sites at Γ, and HSE06, which has no dispersion here, relaxed the lowest few of those, and each charge's shape at the next. r²SCAN+rVV10 also tried HSE06's lowest. rev-vdW-DF2 relaxed only r²SCAN+rVV10's lowest, or failing that HSE06's. Each of these three functionals has its own lattice, which is held. Forces were brought under 0.025 eV/Å. The charges from −2 to +2 were tried. The screened hybrid is a single point on HSE06's structure. It is r²SCAN with a share of exact exchange that follows the sheet's calculated screening, from 6% at short range to 100% at long range. Spin–orbit coupling is only in the values that name it, which are single points with any moment along the normal. Each listed charge's lowest state in the main cell was tested by our DFT code's search for lower electronic states. A charged cell is corrected to a lone defect by our own form of the dielectric-slab correction (after Komsa and others, Phys. Rev. X 4, 031044), with r²SCAN+rVV10's static polarisabilities and the far atoms' potentials.", "lab_check_and_known_error": "This kind missed its lab check for levels, sites and ionisation energies, and passed it for the type of doping. The levels were measured by tunnelling in Mo and W dichalcogenides on substrates, while these sheets are free, and are themselves uncertain by 0.1 to 0.35 eV. With spin–orbit shifts added, HSE06's one-electron levels missed 21 measured depths by 0.30 eV on average (14% of the gap, against a mark of 10%), mostly by being shallower, and ordered 87% of clearly different pairs rightly. Its charge transition levels missed 12 by 0.29 eV (15%), the screened hybrid's by 0.27 (14%), and both ordered only 55% rightly. HSE06 had the measured type of doping in 24 of 26 cases, and the site, shape or spin in 10 of 14, some of them measured on thicker crystals, and two hosts' ionisation energies missed by 3% on average. Before doubtful measurements were set aside those were 25 of 29, 10 of 15 and, for three hosts, 6%. No formation energy was checked against a measurement. In r²SCAN+rVV10, and mostly in Mo and W dichalcogenides, a cell about twice as large moved formation energies and levels by 0.02 eV on average (under 1% of the mean energy or gap), though a shallow carrier's can move by 0.2. In that functional VASP repeated 49 formation energies to 0.02 eV on average (0.7% of their mean size), and 99 levels to under 0.01 eV (0.3% of the gap). In 59 cases from across this kind, a search with three times the starts found an HSE06 state that was over 0.1 eV lower (4% of a typical gap) at 10 of 195 charges, by up to 0.85 eV, though at none in a Mo or W dichalcogenide.", "definitions": "A defect counts as named while its guests stay near their sites and no other atom leaves its own by most of a bond. Other defects of the same atoms, such as swaps, weren't searched in full. Charge transition levels are thermodynamic, between the lowest shapes and spins found at each charge, and include the weakly screened energy of charging a sheet in vacuum. Of the band gaps, only the screened hybrid's and G₀W₀'s have that energy too, so a level just beyond another method's edge (a negative depth) can be inside a free sheet's gap. The screened hybrid's depths can be a few tenths of an eV too large, as its gap is mostly wider than G₀W₀'s and lacks spin–orbit coupling. A substrate or a dielectric would narrow the gap, and make donors and acceptors shallower. A carrier spreads over the cell if its mean weight on the outer half of the atoms is over 60% of that on all. A charge that is only such a carrier isn't counted, and a method that doesn't hold a charge has no value for its levels. A defect that is positive at mid-gap acts as a donor, and one that is negative as an acceptor, while a neutral one may still be a deep trap. There two charges are given where a level lies within 0.1 eV, and a neutral defect's spread carrier counts as given up. The screening length is 2π times the in-plane polarisability. One-electron levels are Kohn–Sham eigenvalues above that method's valence band, aligned by the far atoms with no charge correction. They're among the ten bands on either side of the last filled one, less those that spread over the cell. Without spin or spin–orbit coupling each holds two electrons. HSE06's solid reservoirs have r²SCAN+rVV10's cells, which are scaled to its own minimum unless they hold layers, chains or molecules, or are mercury. In a limit that is rich in one of the host's elements, the monolayer sets the other's, and no further compound is considered. A method in which the monolayer is unstable against its elements has no such limits. Heights count from the bent sheet, and nearest atoms are in Å from the defect's middle, with z along the normal. Moments are Hirshfeld's. A small v is a vacancy.", "notes": ["Hg_W(0) has another spin within 0.05 eV in HSE06, so its spin is undecided.", "Hg_W(0) ended with other moments in r²SCAN+rVV10 with spin–orbit coupling than it started with.", "Hg_W(-2) has another spin within 0.05 eV in HSE06, so its spin is undecided.", "In HSE06 the level to the charge +2 lies well inside the valence band, and isn't listed.", "In the screened hybrid the charge -2 is stable over less than 0.15 eV, which is within the method's error."], "host_values": {"lattice_constants_Å": {"HSE06": [3.287], "r²SCAN+rVV10": [3.299], "rev-vdW-DF2": [3.304]}, "bonds_in_HSE06_Å": {"W–Se": [2.52]}, "band_gap_eV": {"HSE06": 2.08, "screened hybrid": 2.58, "r²SCAN+rVV10": 1.7, "rev-vdW-DF2": 1.6, "r²SCAN+rVV10 with spin–orbit coupling": 1.41, "G₀W₀ from r²SCAN, on HSE06's structure": 2.35}, "valence_band_from_the_vacuum_eV": {"HSE06": -5.47, "screened hybrid": -5.77, "r²SCAN+rVV10": -5.34, "rev-vdW-DF2": -5.31, "r²SCAN+rVV10 with spin–orbit coupling": -5.09}, "static_screening_length_in_r²SCAN+rVV10_Å": 44.1, "formation_energy_eV_per_formula_unit": {"HSE06": -1.94, "r²SCAN+rVV10": -1.62, "rev-vdW-DF2": -1.48}}, "formation_energy_when_neutral_eV": {"from solid Hg (R-3m) and bcc W": {"HSE06": 6.22, "r²SCAN+rVV10": 5.82, "rev-vdW-DF2": 5.75}, "on the two limits": "They are lower bounds, since a guest's own compounds with the host's elements may form first, which can raise them by several eV.", "W-rich, with Hg from solid Hg (R-3m)": {"HSE06": 6.22, "r²SCAN+rVV10": 5.82, "rev-vdW-DF2": 5.75}, "Se-rich, with Hg from solid Hg (R-3m)": {"HSE06": 4.27, "r²SCAN+rVV10": 4.2, "rev-vdW-DF2": 4.27}}, "charge_with_the_Fermi_level_at_mid_gap": {"HSE06": "0 or -1", "screened hybrid": "0 or -1", "r²SCAN+rVV10": "0 or -1", "rev-vdW-DF2": "0"}, "charges_stable_within_the_gap": {"HSE06": [1, 0, -1], "screened hybrid": [1, 0, -1, -2]}, "charge_transition_levels": [{"transition": "(+1/0)", "from_the_vacuum_eV": {"HSE06": -5.23, "screened hybrid": -5.24, "r²SCAN+rVV10": -5.23, "rev-vdW-DF2": -5.21, "r²SCAN+rVV10 with spin–orbit coupling": -5.18}, "above_the_valence_band_eV": {"HSE06": 0.25, "screened hybrid": 0.52, "r²SCAN+rVV10": 0.11, "rev-vdW-DF2": 0.1, "r²SCAN+rVV10 with spin–orbit coupling": -0.09}, "below_the_conduction_band_eV": {"HSE06": 1.83, "screened hybrid": 2.05, "r²SCAN+rVV10": 1.59, "rev-vdW-DF2": 1.5, "r²SCAN+rVV10 with spin–orbit coupling": 1.51}}, {"transition": "(0/-1)", "from_the_vacuum_eV": {"HSE06": -4.39, "screened hybrid": -4.41, "r²SCAN+rVV10": -4.41, "rev-vdW-DF2": -4.39, "r²SCAN+rVV10 with spin–orbit coupling": -4.35}, "above_the_valence_band_eV": {"HSE06": 1.09, "screened hybrid": 1.36, "r²SCAN+rVV10": 0.94, "rev-vdW-DF2": 0.93, "r²SCAN+rVV10 with spin–orbit coupling": 0.74}, "below_the_conduction_band_eV": {"HSE06": 0.99, "screened hybrid": 1.22, "r²SCAN+rVV10": 0.77, "rev-vdW-DF2": 0.67, "r²SCAN+rVV10 with spin–orbit coupling": 0.68}}, {"transition": "(-1/-2)", "from_the_vacuum_eV": {"HSE06": -3.25, "screened hybrid": -3.28, "r²SCAN+rVV10": -3.31, "rev-vdW-DF2": -3.42, "r²SCAN+rVV10 with spin–orbit coupling": -3.31}, "above_the_valence_band_eV": {"HSE06": 2.22, "screened hybrid": 2.49, "r²SCAN+rVV10": 2.03, "rev-vdW-DF2": 1.89, "r²SCAN+rVV10 with spin–orbit coupling": 1.77}, "below_the_conduction_band_eV": {"HSE06": -0.15, "screened hybrid": 0.09, "r²SCAN+rVV10": -0.33, "rev-vdW-DF2": -0.29, "r²SCAN+rVV10 with spin–orbit coupling": -0.36}}], "agreement_of_the_methods": "HSE06, r²SCAN+rVV10 and rev-vdW-DF2 agree on the sign of the formation energy from the elements, and span 0.47 eV, or 8% of the largest. HSE06, screened hybrid, r²SCAN+rVV10 and rev-vdW-DF2 agree on its charge at mid-gap, though a level lies close to there. From the vacuum, the 4 functionals' (+1/0) levels span 0.03 eV, or 1% of HSE06's gap. From the vacuum, the 4 functionals' (0/-1) levels span 0.02 eV, or 1% of HSE06's gap. From the vacuum, the 4 functionals' (-1/-2) levels span 0.17 eV, or 8% of HSE06's gap.", "states": [{"charge": 1, "method": "HSE06", "net_spin_μB": 1, "structure": "One Hg lies 0.13 Å sideways from a site of W, with 6 Se at 2.72 (×2), 2.74 and 2.76 (×3) Å and 4 W at 3.32 (×2) and 3.38 (×2) Å.", "largest_moments_μB": ["W 0.36", "W 0.36"], "Bader_charges_e": ["Hg +0.39"], "one_electron_levels_in_the_gap_eV": {"HSE06": ["0.01: up, filled, 84% on Se, 10% on W, 6% on Hg", "0.18: up, filled, 64% on W, 33% on Se", "0.83: up, empty, 58% on W, 38% on Se", "0.92: up, empty, 65% on W, 31% on Se, 5% on Hg", "1.84: up, empty, 73% on W, 26% on Se", "0.03: down, filled, 84% on Se, 10% on W, 6% on Hg", "0.86: down, empty, 58% on W, 39% on Se", "0.89: down, empty, 62% on W, 34% on Se", "1.24: down, empty, 68% on W, 28% on Se", "1.99: down, empty, 72% on W, 27% on Se"], "r²SCAN+rVV10 with spin–orbit coupling": ["0.00: filled", "0.29 (×2): empty", "0.38: empty", "0.45: empty", "0.59: empty", "1.21: empty", "1.34: empty"]}, "charge_correction_eV": 0.71, "nearest_atoms": ["Hg 0.00 0.00 -0.02", "Se -1.94 -0.95 1.69", "Se -0.15 2.16 -1.70", "Se -0.15 2.17 1.70", "Se -1.96 -0.96 -1.71", "Se 1.81 -1.05 -1.75", "Se 1.80 -1.05 1.73", "W 3.32 -0.03 0.00", "W 1.68 -2.87 -0.01", "W -1.88 -2.81 -0.01", "W 1.49 3.03 0.00", "W -3.54 0.06 0.00", "W -1.83 3.03 0.00"], "next_states_found": [{"higher_by_eV": {"HSE06": 0.01}, "net_spin_μB": 1, "structure": "One Hg lies 1.71 Å along the normal from a site of W, with 3 Se at 2.47 (×2) and 2.49 Å. From it, that site's other neighbours are 3 Se at 3.57 (×2) and 3.88 Å. The sheet bends by 0.2 Å across the cell."}, {"higher_by_eV": {"HSE06": 0.21}, "net_spin_μB": 3, "structure": "One Hg lies 0.06 Å sideways from a site of W, with 6 Se at 2.68 (×2), 2.72 (×3) and 2.74 Å and 6 W at 3.34 (×2), 3.45 (×2) and 3.47 (×2) Å."}]}, {"charge": 0, "method": "HSE06", "net_spin_μB": 2, "structure": "One Hg lies 0.12 Å sideways from a site of W, with 6 Se at 2.73 (×4) and 2.76 (×2) Å and 6 W at 3.29 (×2), 3.46 (×2) and 3.49 (×2) Å.", "largest_moments_μB": ["W 0.42", "W 0.42", "W 0.32", "W 0.32", "Hg 0.07", "Se 0.06", "Se 0.06"], "Bader_charges_e": ["Hg +0.41"], "one_electron_levels_in_the_gap_eV": {"HSE06": ["0.07: up, filled, 82% on Se, 11% on W, 7% on Hg", "0.12: up, filled, 84% on Se, 10% on W, 6% on Hg", "0.30: up, filled, 61% on W, 36% on Se", "0.35: up, filled, 63% on W, 34% on Se", "1.02: up, empty, 61% on W, 35% on Se", "1.84: up, empty, 72% on W, 27% on Se", "0.14: down, filled, 82% on Se, 10% on W, 7% on Hg", "0.24: down, filled, 84% on Se, 9% on W, 6% on Hg", "1.08: down, empty, 56% on W, 39% on Se", "1.23: down, empty, 63% on W, 33% on Se", "1.48: down, empty, 68% on W, 28% on Se"], "r²SCAN+rVV10 with spin–orbit coupling": ["0.03 (×2): filled", "0.17 (×2): filled", "0.51 (×2): empty", "0.71 (×2): empty", "1.35 (×2): empty"]}, "nearest_atoms": ["Hg 0.00 0.00 0.00", "Se 1.88 -1.09 1.70", "Se 1.88 -1.09 -1.70", "Se 0.14 2.11 -1.72", "Se -1.76 -1.18 1.72", "Se 0.14 2.11 1.73", "Se -1.76 -1.18 -1.72", "W -1.50 2.93 0.00", "W -3.29 -0.17 0.00", "W 1.82 -2.98 0.00", "W 3.49 -0.09 0.00", "W 1.80 2.95 0.00", "W -1.66 -3.04 0.00"], "next_states_found": [{"higher_by_eV": {"HSE06": 0.01}, "net_spin_μB": 0, "structure": "One Hg lies 0.13 Å sideways from a site of W, with 6 Se at 2.73 (×4) and 2.76 (×2) Å and 6 W at 3.28 (×2), 3.45 (×2) and 3.50 (×2) Å. Its moments are opposed (a broken-symmetry state), so this isn't a true gap between multiplets."}, {"higher_by_eV": {"HSE06": 0.21}, "net_spin_μB": 0, "structure": "One Hg lies 0.23 Å sideways from a site of W, with 6 Se at 2.71 (×2), 2.76 (×3) and 2.77 Å and 4 W at 3.23 (×2) and 3.36 (×2) Å."}]}, {"charge": -1, "method": "HSE06", "net_spin_μB": 3, "structure": "One Hg lies on a site of W, with 6 Se at 2.73 Å and 6 W at 3.42 (×4) and 3.43 (×2) Å.", "largest_moments_μB": ["W 0.38", "W 0.38", "W 0.38", "W 0.38", "W 0.38", "W 0.38", "Hg 0.11"], "Bader_charges_e": ["Hg +0.44"], "one_electron_levels_in_the_gap_eV": {"HSE06": ["0.26 (×2): up, filled, 83% on Se, 10% on W, 7% on Hg", "0.46 (×2): up, filled, 58% on W, 38% on Se", "0.53: up, filled, 65% on W, 30% on Se, 5% on Hg", "1.82: up, empty, 71% on W, 28% on Se", "0.39 (×2): down, filled, 83% on Se, 10% on W, 7% on Hg", "1.45 (×2): down, empty, 60% on W, 37% on Se", "1.65: down, empty, 69% on W, 26% on Se"], "r²SCAN+rVV10 with spin–orbit coupling": ["0.08: filled", "0.15 (×3): filled", "0.26: filled", "0.34: filled", "0.38: filled", "0.77: empty", "0.93: empty", "0.98: empty", "1.25: empty"]}, "charge_correction_eV": 0.77, "nearest_atoms": ["Hg 0.00 0.00 0.00", "Se -1.85 -1.06 1.71", "Se 1.84 -1.06 1.71", "Se 1.84 -1.07 -1.72", "Se -0.01 2.13 -1.71", "Se -1.85 -1.06 -1.71", "Se -0.01 2.13 1.71", "W 3.41 -0.06 0.00", "W 1.75 -2.93 0.00", "W 1.65 2.99 0.00", "W -1.77 -2.93 0.00", "W -1.67 2.99 0.00", "W -3.43 -0.05 0.00"], "next_states_found": [{"higher_by_eV": {"HSE06": 0.05}, "net_spin_μB": 1, "structure": "One Hg lies on a site of W, with 6 Se at 2.74 Å and 6 W at 3.42 (×4) and 3.43 (×2) Å. Its moments are opposed (a broken-symmetry state), so this isn't a true gap between multiplets."}]}, {"charge": -2, "method": "HSE06", "net_spin_μB": 2, "structure": "One Hg lies 0.09 Å sideways from a site of W, with 6 Se at 2.73 (×4) and 2.74 (×2) Å and 6 W at 3.38 (×2), 3.39, 3.41 and 3.50 (×2) Å.", "largest_moments_μB": ["W 0.44", "W 0.44", "W 0.30", "W 0.29", "Hg 0.08", "W 0.06", "W 0.06"], "Bader_charges_e": ["Hg +0.46"], "one_electron_levels_in_the_gap_eV": {"HSE06": ["0.42: up, filled, 82% on Se, 10% on W, 8% on Hg", "0.45: up, filled, 83% on Se, 9% on W, 7% on Hg", "0.65 (×2): up, filled, 58% on W, 38% on Se", "0.86: up, filled, 66% on W, 30% on Se", "1.97: up, empty, 66% on W, 34% on Se", "0.49: down, filled, 82% on Se, 10% on W, 8% on Hg", "0.55: down, filled, 83% on Se, 9% on W, 7% on Hg", "0.91: down, filled, 62% on W, 35% on Se", "1.64 (×2): down, empty, 62% on W, 34% on Se"], "r²SCAN+rVV10 with spin–orbit coupling": ["0.23: filled", "0.28: filled", "0.31 (×2): filled", "0.41: filled", "0.54: filled", "0.62: filled", "0.66: filled", "0.99: empty", "1.04: empty"]}, "charge_correction_eV": 3.05, "nearest_atoms": ["Hg 0.00 0.00 0.00", "Se -1.81 -1.15 1.70", "Se -1.81 -1.15 -1.70", "Se 1.79 -1.16 1.70", "Se 1.79 -1.16 -1.70", "Se -0.01 2.10 -1.73", "Se -0.01 2.10 1.73", "W 1.64 2.94 0.00", "W -1.66 2.94 0.00", "W 3.38 -0.17 0.00", "W -3.41 -0.18 0.00", "W -1.70 -3.06 0.00", "W 1.68 -3.06 0.00"], "next_states_found": [{"higher_by_eV": {"HSE06": 0.02}, "net_spin_μB": 0, "structure": "One Hg lies 0.07 Å sideways from a site of W, with 6 Se at 2.73 Å and 6 W at 3.39 (×3), 3.41 and 3.48 (×2) Å. Its moments are opposed (a broken-symmetry state), so this isn't a true gap between multiplets."}]}], "lowest_neutral_shapes_of_the_search": [{"method": "r²SCAN+rVV10, roughly, in the small cell", "above_the_lowest_eV": 0.0, "net_spin_μB": 2, "structure": "One Hg lies 0.15 Å sideways from a site of W, with 6 Se at 2.71 (×4) and 2.77 (×2) Å and 6 W at 3.25, 3.27, 3.43, 3.45, 3.49 and 3.51 Å."}, {"method": "r²SCAN+rVV10, roughly, in the small cell", "above_the_lowest_eV": 0.08, "net_spin_μB": 0, "structure": "One Hg lies 0.06 Å along the normal and 0.26 Å sideways from a site of W, with 6 Se at 2.68, 2.70, 2.73 (×2) and 2.79 (×2) Å and 4 W at 3.19 (×2), 3.35 and 3.37 Å."}, {"method": "r²SCAN+rVV10, roughly, in the small cell", "above_the_lowest_eV": 0.29, "net_spin_μB": 0, "structure": "One Hg lies 1.63 Å along the normal and 0.08 Å sideways from a site of W, with 3 Se at 2.45 (×2) and 2.48 Å. From it, that site's other neighbours are 3 Se at 3.44 (×2) and 3.96 Å."}], "run_times": ["r²SCAN+rVV10 single point in our DFT code (48 atoms): 18 s on 4 vCPUs (AMD EPYC).", "r²SCAN+rVV10 rough relaxations of the search, up to eight in turn, in our DFT code, 21 runs (48 atoms): 45 to 1,028 s each on 4 vCPUs (AMD EPYC 9755).", "relaxations with a learned potential, and not DFT (48 atoms): 3 s on one shared H100.", "r²SCAN+rVV10 single point in our DFT code, 7 runs (108 atoms): 36 to 188 s each on 16 vCPUs (AMD EPYC, AMD EPYC 9755).", "r²SCAN+rVV10 relaxation in our DFT code, 17 runs (108 atoms): 88 to 411 s each on 16 vCPUs (AMD EPYC 9755, Intel Xeon 6975P-C).", "HSE06 single point in our DFT code (108 atoms): 14 s on one H200.", "HSE06 relaxation in our DFT code, 25 runs (108 atoms): 13 to 60 s each on one H100.", "HSE06 search for a lower electronic state in our DFT code, 7 runs (108 atoms): 42 to 61 s each on one H100.", "r²SCAN+rVV10 search for a lower electronic state in our DFT code, 9 runs (108 atoms): 367 to 3,162 s each on 16 vCPUs (AMD EPYC 9755, Intel Xeon 6975P-C).", "screened hybrid single point in our DFT code (108 atoms): 24 s on one H100.", "screened hybrid single point with a search for a lower electronic state in our DFT code, 5 runs (108 atoms): 47 to 122 s each on one H100.", "rev-vdW-DF2 single point in our DFT code (108 atoms): 27 s on 16 vCPUs (AMD EPYC).", "rev-vdW-DF2 relaxation with a search for a lower electronic state in our DFT code, 5 runs (108 atoms): 111 to 416 s each on 16 vCPUs (AMD EPYC 9755, Intel Xeon 6975P-C).", "r²SCAN+rVV10 spin–orbit single point in our DFT code (108 atoms): 14 s on one H100.", "r²SCAN+rVV10 spin–orbit single point with a search for a lower electronic state in our DFT code, 5 runs (108 atoms): 44 to 75 s each on one H100."]}